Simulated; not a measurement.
{"step": "CH3OH* → CH3* + OH*", "covered_by": "acac*, 3 in the cell, or 1.9 a nm²", "abbreviations": {"acac": "acetylacetonate, C5H7O2"}, "face": "Ir(111)", "about": "Part of a network of reactions for the thermal atomic layer deposition of Ir on itself. The slab was cut from the crystal at rev-vdW-DF2's lattice (a = 3.859 Å), and is 11.1 Å thick, with its lowest 67% of atoms held. In rev-vdW-DF2's tests of this slab with Cl, CO and an adatom, a finer k-mesh than the energies' moved an energy of adsorption by up to 0.02 eV (1.0%), a wider cell (where the site was the same) by 0.05 eV (2.3%), and more held layers by 0.06 eV (2.9%), where the percentages are of those energies' mean size.", "method": "Plane-wave PAW DFT in our DFT code. rev-vdW-DF2 made the structures and vibrations, from starts that learned potentials proposed, and r²SCAN+rVV10, optB88-vdW and RPBE are single points on those structures. optB88-vdW is close kin to rev-vdW-DF2, so their agreement shows little. RPBE has no dispersion, so it binds large fragments too weakly, to the slab and to each other. A star marks what is adsorbed. Energies are electronic, with no zero-point energy unless they say so. PET-MAD ran with D3 dispersion. The slab is Ir150, with its lowest 100 atoms held, in a cell of 1.61 nm² by 30 Å, with a dipole correction. Its k-mesh is 2×2 shifted for structures and 3×3 shifted for energies, which are extrapolated from a Gaussian smearing of 0.2 eV. Each energy had a search for lower electronic states. rev-vdW-DF2's also tested for a magnet, and the other methods have spin only where it found one. In a bond or a structure the slab's atoms are marked (s) and the layer's (l), and z is from the slab's highest atom under the layer alone. Atoms count as bonded within 1.22 times the sum of their covalent radii plus 0.1 Å, and hollows of different stacking aren't told apart. Wavenumbers are with the slab held still, so by the reduced mass the stretch of a bond to one of its atoms is too low, by up to about half where that atom is much the lighter. The layer is held still too, so the stretch of a heavy atom's bond to one of its light atoms can be several times too low. The layer's copies are spectators, and whatever the equation names is added to them. Every structure has that same count, which stay whole on the slab but are arranged anew, and its energy is taken against the layer alone, as its own search arranged it, which needn't be the lowest way. What is added can squeeze the spectators into the rest of a small cell, which can cost more than on a wide face at this coverage. Only a metal atom that is added, bare or in a complex, may bond to spectators, and not if one of its ligands is their like. Any other bond to one counts as another species, and so as another step. Whether such a layer would form, or last at a process's temperature, isn't tested here. Each reactant and product is at its lowest found, in a cell of its own with the whole layer.", "the_layer_alone_in_rev-vdW-DF2": {"copies_by_their_bonds": {"C to 1 Ir (×2); O to 1 Ir (×2)": 3}}, "search": "The learned potential PET-MAD began 36 scans and 80 guesses with the bonds half made, tried tops in 144 further arrangements of the spectators, and refined the lowest. DFT tried 2 of its lowest paths, and a lower one may exist. Moves between sites, of the spectators too, are taken to be faster than the step.", "known_errors": ["Against 15 barriers of small molecules on Ru, Rh, Ir and NiAl, derived from measurements (three are those of functionals that match molecular beams, one of them RPBE), the mean absolute error was 0.41 eV (46% of the mean size) in rev-vdW-DF2, 0.50 (55%) in r²SCAN+rVV10, 0.35 (39%) in optB88-vdW and 0.16 (18%) in RPBE. On average rev-vdW-DF2 put the 7 from the gas 0.56 eV (77%) too low, the 5 splittings on the surface 0.29 eV (31%) too low and the 3 recombinations 0.28 eV (22%) too high. In rev-vdW-DF2, 29 differences between them of over 0.2 eV (0.87 on average) were 58% off, and 86% had the right sign. So rev-vdW-DF2 missed our pass mark (0.2 eV and 25%, with differences under 50% off and 85% right in sign). RPBE met it. Trends between faces are barely tested. No measured case had a halogen, a precursor or a large ligand, or was on Mo or a silicide.", "That check is of clean faces. Among spectators only two values were checked, water's binding among O on Ru and CO's barrier to burning among O on Rh (with 0.44 of a layer, against the measured 0.5), and the mean absolute error was 0.18 eV (20% of the mean size) in rev-vdW-DF2, 0.33 (37%) in r²SCAN+rVV10, 0.18 (21%) in optB88-vdW and 0.27 (30%) in RPBE. These are too few for a pass.", "A lower arrangement may exist. A fragment that is no step's reactant has seldom had such a start.", "Of 161 random states and tops on covered faces, a search twice as long from another seed found one lower by over 0.1 eV for 29 (18%), by 1.12 eV at most, and only a higher one for 25. It found one for 1 of the 2 that had none.", "In 14 random cases with no spin in the narrower cells, VASP's r²SCAN+rVV10 gave the saddles' heights over their two ends within 0.008 eV of this program's on average (1.0% of their mean size), and 0.04 eV at worst."], "outcome": "On the lowest proposed path DFT couldn't converge this step's saddle, so the barrier is only an estimate, which may be too high or too low. The top is no stationary point: DFT relaxed it with its reacting coordinates held where PET-MAD's path was highest, and with springs on any other bond within the adsorbate that was about to part. ", "top_above_the_reactants_eV": {"clean": {"rev-vdW-DF2": 2.15, "r²SCAN+rVV10": 2.31, "optB88-vdW": 2.13, "RPBE": 2.28}}, "top_above_the_free_molecule_eV": {"clean": {"rev-vdW-DF2": 1.44, "r²SCAN+rVV10": 1.41, "optB88-vdW": 1.41, "RPBE": 2.24}}, "top_above_the_products_eV": {"clean": {"rev-vdW-DF2": 2.18, "r²SCAN+rVV10": 2.41, "RPBE": 2.17}}, "reaction_energy_eV": {"covered": {"rev-vdW-DF2": -0.11, "r²SCAN+rVV10": -0.13, "optB88-vdW": -0.14, "RPBE": -0.2, "range": "0.09 eV, 62% of their mean size (0.03 eV without RPBE)", "signs": "agree"}, "clean": {"rev-vdW-DF2": -0.03, "r²SCAN+rVV10": -0.1, "optB88-vdW": -0.03, "RPBE": 0.11}}, "in_rev-vdW-DF2": {"apart": {"CH3OH*": "O to 1 Ir", "CH3*": "C to 1 Ir", "OH*": "O to 1 Ir"}, "at_the_top": {"bonds_to_the_slab_Å": {"O5–Ir(s)": [2.04]}, "own_bonds_Å": {"C1–H2": 1.09, "C1–H3": 1.1, "C1–H4": 1.09, "O5–H6": 0.98}, "bader_charge_e": -0.17, "bader_charges_e": {"C1": -0.03, "H2": 0.04, "H3": 0.12, "H4": 0.06, "O5": -0.89, "H6": 0.53}, "work_function_eV": {"the_layer_alone": 4.07, "with_it": 3.95}, "wavenumbers_cm-1": "493i 107 132 167 204 341 417 516 626 717 879 1007 1336 1381 2899 3084 3157 3531", "to_the_nearest_spectators_Å": ["H3–O(l) 2.10", "H3–O(l) 2.36", "O5–H(l) 4.21"]}}, "notes": ["Some of the clean face's values are from a cell of another width.", "In RPBE the reactant lies above the free molecule at this structure, so barriers and rates from that state mean little there."], "run_times": ["a search for a fragment's layers with the learned potential PET-MAD (276 atoms): 7,503 s on 16 vCPUs (AMD EPYC).", "anneals by molecular dynamics, and relaxations with a learned potential, and not DFT (192 atoms): 112 s on one shared H100.", "relaxations with a learned potential, and not DFT (192 atoms): 3 s on one shared H100.", "rev-vdW-DF2 relaxation of a slab in our DFT code, 4 runs (192 atoms): 478 to 902 s each on 16 vCPUs (AMD EPYC).", "a run of our DFT code that needed more memory, 3 runs (192 to 198 atoms): 262 to 340 s each on 16 vCPUs (AMD EPYC).", "rev-vdW-DF2 single point on a slab in our DFT code, with a search for lower electronic states, 3 runs (192 to 198 atoms): 755 to 841 s each on 32 vCPUs (AMD EPYC).", "a search for a fragment's poses with the learned potential PET-MAD (156 atoms): 362 s on 16 vCPUs (AMD EPYC).", "a search for a step's saddles with the learned potential PET-MAD, 2 runs (156 to 198 atoms): 7,093 to 9,664 s each on 16 vCPUs (AMD EPYC).", "a search for a fragment's poses among spectators with the learned potential PET-MAD (198 atoms): 1,034 s on 16 vCPUs (AMD EPYC).", "rev-vdW-DF2 search for a saddle and its ends in our DFT code, with the learned potential PET-MAD choosing the steps (198 atoms): 23,070 s on 16 vCPUs (Intel Xeon).", "r²SCAN+rVV10 single point on a slab in our DFT code, with a search for lower electronic states, 2 runs (192 to 198 atoms): 957 to 1,050 s each on 16 vCPUs (AMD EPYC, Intel Xeon).", "optB88-vdW single point on a slab in our DFT code, with a search for lower electronic states, 2 runs (192 to 198 atoms): 310 to 366 s each on 16 vCPUs (AMD EPYC, Intel Xeon).", "RPBE single point on a slab in our DFT code, with a search for lower electronic states, 2 runs (192 to 198 atoms): 283 to 708 s each on 16 vCPUs (AMD EPYC, Intel Xeon).", "rev-vdW-DF2 single point on a slab in our DFT code, with a search for lower electronic states (192 atoms): 160 s on 16 vCPUs (AMD EPYC).", "rev-vdW-DF2 force constants of an adsorbate by finite differences in our DFT code (198 atoms): 2,341 s on 16 vCPUs (AMD EPYC)."]}